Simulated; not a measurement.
{"formula": "Ti3Bi2", "space_group": "R-3m", "property": "surface energy and work function", "of": {"face": "(0 1 -1 2)", "termination": "Bi, with Ti at 0.14 Å beneath it as cut"}, "method": {"name": "r²SCAN on a slab", "program": "dft", "known_error": "In our r²SCAN tests on four faces of Fe and Ni, work functions were 0.25 to 1.0 eV too low, and Fe's mean surface energy matched measurement; other magnets' are untested."}, "notes": ["The slab was started in the crystal's magnetic order, and no other was tried at the face.", "The surface stress is rough: in our test on one face of a metal, it went from 0.8 to 1.9 N/m with the mesh and the thickness.", "The moments are sizes, for each element's outermost atoms, however deep those lie. Each is within a sphere whose radius is about 0.4 of its atom's shortest bond, so a change in that bond at the face changes the value by that alone.", "The cut breaks 12.9 Ti–Bi (2.95 to 3.01 Å) and 12.9 Ti–Ti (2.86 to 3.07 Å) bonds per nm², for the two new faces together.", "The slab is bare and stoichiometric. A learned potential (PET-OMat) chose its cut and starting positions, from which r²SCAN relaxed it. A reconstruction may have been missed, and no other thickness was tried.", "The values leave out spin–orbit coupling."], "caution": "The crystal's structure or ground state is in some doubt; see the notes after the results.", "structure": {"cell": {"a": 5.98, "c": 20.895}, "sites": [["Ti", "18h", 0.1644, 0.8356, 0.2196], ["Bi", "6c", 0, 0, 0.0991], ["Bi", "6c", 0, 0, 0.3332]], "relaxed_in": "r²SCAN", "starting_structure": "a calculated one, made by putting other elements into a structure from the Materials Project or the Crystallography Open Database and relaxing it with the learned potential PET-OMat", "slab": {"atoms": 30, "thickness_A": 13.9, "surface_cell": {"a": 6.0, "b": 7.75, "gamma": 90.3}}}, "values": {"surface_energy_J_per_m2": 1.0, "work_function_eV": 3.96, "tensile_surface_stress_averaged_over_directions_N_per_m": 0.4, "outer_atoms_move_out_from_slab_middle_A": {"Bi": 0.08}, "moment_within_spheres_of_topmost_atoms_μB": {"Ti": 0.84}, "their_moment_within_spheres_in_the_crystal_μB": {"Ti": 0.69}}, "ground_state": {"method": "r²SCAN", "program": "dft", "energy_above_hull_meV_per_atom": 20, "magnetic_order": "antiferromagnetic"}, "notes_on_the_results": {"notes": ["The remaining notes are on the crystal's structure and ground state.", "Only some starts reach its moments, and DFT often gives such a metal moments that the real one lacks, so this one's may not be real.", "In its magnetic order, a distortion strains the crystal by up to 1.0% and shifts atoms by up to 0.08 Å, which is averaged out in the structure that is given."]}, "run_times": {"this_property": ["The learned potential PET-OMat, first guess at the structure, which DFT may not use (10 atoms): 8 s on 4 vCPUs (Intel Xeon).", "The learned potential PET-OMat, screening and relaxations of candidate slabs, 3 runs (at most 96 atoms): from 30 s (1 face) to 2.3 min (12 faces) on 16 vCPUs (Intel Xeon), summing to 3.4 min.", "r²SCAN relaxation in a fixed cell, 4 runs (spin-polarised, cell with vacuum): from 4.3 min (20 atoms, 49 k-points, 5 steps) to 14 min (30 atoms, 35 k-points, 9 steps) on 16 vCPUs, summing to 30 min.", "r²SCAN single point, 3 runs (spin-polarised, cell with vacuum): from 11 s (40 atoms, 60 k-points) to 16 s (30 atoms, 70 k-points) on one H100 GPU, summing to 38 s.", "r²SCAN single point, 2 runs (10 atoms, spin-polarised): 3.7 min (10×10×10 k-mesh) and 9.7 min (910 k-points) on 4 vCPUs (Intel Xeon 6975P-C).", "r²SCAN single point, 3 runs (spin-polarised): from 2.1 min (20 atoms, 600 k-points) to 3.1 min (10 atoms, 980 k-points) on 16 vCPUs, summing to 8.1 min.", "Together these used 12 vCPU-hours and 38 s of an H100.", "These runs were for 4 cuts of its faces together."]}}